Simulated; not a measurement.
{"formula": "AgIn(SO4)2", "space_group": "C2/m", "property": "Seebeck coefficient against doping and temperature", "of": {"carriers": "electrons"}, "method": {"name": "Boltzmann equation at a constant relaxation time, on HSE06's bands with spin–orbit coupling, as our own script fitted them to its levels and r²SCAN's", "program": "The DFT code and BoltzTraP2 26.3.1", "known_error": "In our only tests with gaps over 1 eV in r²SCAN, on three oxides and TiCoSb, whose gaps reach 2.2 eV, it fell short of all 14 measured coefficients, typically by a third."}, "notes": ["BoltzTraP2 interpolated the bands from 255 k-points that symmetry leaves distinct, and misses further points near the edges by about 1 meV.", "Each mass is that of one parabolic band with as many electrons and the same conductivity or Seebeck coefficient.", "The values without an axis are for grains of all orientations side by side. In so low a symmetry the axes are the conductivity's principal ones, which are found anew at each doping and temperature.", "While one sign of carrier conducts, the coefficient depends on how the relaxation time changes with energy, and not on its length. The second set of values has scattering in proportion to the density of states, which in doped crystals missed measurements by more, nearly always falling short, and sometimes had the wrong sign.", "The highest power factor is sought among the dopings of 10¹⁷ to 10²¹ per cm³ that give the coefficient the carriers' own sign, and leave the Fermi level within 0.5 eV of the gap.", "Doping only moves the Fermi level in the static crystal's bands, which is crude at 10²¹ per cm³. Phonon drag and polarons are left out, and whether the crystal can be so doped or so heated isn't calculated.", "The remaining notes are on the crystal's structure and ground state.", "r²SCAN puts Cu's and Ag's filled d levels too high, so such a compound's gap is typically 0.8 to 1.5 eV too narrow, and can close."], "caution": "Some of these results are doubtful; see the notes after them.", "structure": {"cell": {"a": 8.226, "b": 5.336, "c": 7.407, "beta": 89.82}, "sites": [["Ag", "2a", 0, 0, 0], ["In", "2c", 0, 0, 0.5], ["S", "4i", 0.359, 0, 0.2761], ["O", "4i", 0.2519, 0, 0.4375], ["O", "4i", 0.2747, 0, 0.1057], ["O", "8j", 0.0336, 0.2733, 0.711]], "relaxed_in": "r²SCAN", "starting_structure": "a calculated one, made by putting other elements into a structure from the Materials Project or the Crystallography Open Database and relaxing it with the learned potential PET-OMat"}, "values": {"net_doping_per_cm3": [1e+18, 1e+19, 1e+20, 1e+21], "seebeck_coefficient_microvolt_per_K": {"300 K": [-404, -213, -69, null], "600 K": [-494, -299, -124, null], "900 K": [-548, -351, -166, null]}, "seebeck_coefficient_with_scattering_by_density_of_states_microvolt_per_K": {"300 K": [-355, -170, -44, null], "600 K": [-445, -251, -87, null], "900 K": [-497, -301, -122, null]}, "seebeck_coefficient_by_axis_microvolt_per_K": {"best conducting": {"300 K": [-404, -214, -69, null], "600 K": [-495, -300, -126, null], "900 K": [-550, -353, -170, null]}, "second": {"300 K": [-404, -213, -68, null], "600 K": [-494, -298, -124, null], "900 K": [-546, -350, -165, null]}, "third": {"300 K": [-404, -213, -68, null], "600 K": [-493, -298, -123, null], "900 K": [-545, -348, -163, null]}}, "conductivity_over_relaxation_time_1e18_per_ohm_m_s": {"300 K": [0.056, 0.56, 5.4, null], "600 K": [0.055, 0.54, 5.3, null], "900 K": [0.053, 0.53, 5.1, null]}, "conductivity_over_relaxation_time_by_axis_1e18_per_ohm_m_s": {"best conducting": {"300 K": [0.067, 0.67, 6.5, null], "600 K": [0.065, 0.65, 6.4, null], "900 K": [0.064, 0.64, 6.3, null]}, "second": {"300 K": [0.055, 0.54, 5.2, null], "600 K": [0.053, 0.53, 5.1, null], "900 K": [0.051, 0.51, 4.9, null]}, "third": {"300 K": [0.047, 0.46, 4.4, null], "600 K": [0.045, 0.45, 4.3, null], "900 K": [0.043, 0.43, 4.2, null]}}, "fermi_level_above_the_conduction_band_bottom_eV": {"300 K": [-0.06, 0.01, 0.15, null], "600 K": [-0.17, -0.04, 0.13, null], "900 K": [-0.3, -0.12, 0.11, null]}, "conductivity_mass_in_electron_masses": {"300 K": [0.5, 0.5, 0.53, null], "600 K": [0.52, 0.52, 0.54, null], "900 K": [0.53, 0.53, 0.55, null]}, "seebeck_mass_in_electron_masses": {"300 K": [0.5, 0.5, 0.51, null], "600 K": [0.5, 0.5, 0.51, null], "900 K": [0.51, 0.51, 0.51, null]}, "highest_power_factor_over_relaxation_time_1e10_W_per_m_K2_s": {"300 K": 3.0, "600 K": 8.2, "900 K": 15}, "doping_at_that_power_factor_per_cm3": {"300 K": 3e+19, "600 K": 9e+19, "900 K": 2e+20}, "seebeck_coefficient_at_that_power_factor_microvolt_per_K": {"300 K": -130, "600 K": -134, "900 K": -138}, "gap_of_these_bands_eV": 4.26}, "ground_state": {"method": "r²SCAN", "program": "dft", "energy_above_hull_meV_per_atom": 4, "magnetic_order": "none"}, "notes_on_the_results": {"notes": ["The bands are r²SCAN's, corrected by a fit to HSE06's own levels at 54 k-points. Near the edges the fit misses a point that is left out of it by about 1 meV, on average.", "The bands have a gap of 4.26 eV, against a gap of 2.85 eV in r²SCAN with spin–orbit coupling.", "Within 0.3 eV of their bottom, the conduction bands have minima at Γ (one valley).", "A null Seebeck coefficient at one doping is where the Fermi level would lie over 0.5 eV beyond the gap, which wasn't calculated."]}, "run_times": {"this_property": ["r²SCAN+SOC single point with band energies, 5 runs (12 atoms, 63 k-points): from 10 s (bands at 11 k-points) to 23 s (bands at 132 k-points) on 16 vCPUs (AMD EPYC), summing to 79 s.", "Gaussian-process model of a hybrid's correction to the bands, 3 runs: 1 to 2 s each on 4 vCPUs (AMD EPYC), summing to 5 s.", "HSE06+SOC single point with band energies, 2 runs (12 atoms, 24 k-points, light settings): 56 s (bands at 19 k-points) and 60 s (bands at 24 k-points) on 16 vCPUs (AMD EPYC).", "BoltzTraP2, band interpolation and Boltzmann transport (12 atoms, 6 bands, 255 irreducible k-points): 6 s on 4 vCPUs (Intel Xeon).", "BoltzTraP2, band interpolation and search for valleys (12 atoms, 6 bands, 255 irreducible k-points): 3 s on 4 vCPUs (Intel Xeon).", "Together these used 53 vCPU-minutes."]}}